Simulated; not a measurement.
{"material": "amorphous SiO₂/largely crystalline HfO₂ with an oxide layer of 50% Ta and 50% V", "family": "dipole layers between amorphous silica and largely crystalline hafnia", "design": {"dopant": "Ta", "codopant": "V", "share": 50}, "added_cations_1e14_per_cm2": {"Ta": 3.63, "V": 3.63}, "method": "Learned potentials made this structure. NEP89 quenched the two films, and PET-MAD relaxed them, and then, with every mass set to 25 u, melted the middle of the stack at 5000 K, held it at 3200 K for 4.5 ps, cooled it to 1400 K in 9 ps and then to 100 K, and relaxed it. r²SCAN at 500 eV (PAW, Γ point, dipole correction) then relaxed it for up to 12 steps, towards 0.12 eV/Å. Atoms tagged 0 stayed where the potentials put them, and those tagged 2 moved as one body. The undoped stacks' and crystalline oxides' values were calculated beforehand in the DFT code, with the same PAW files. A threshold shift is the vacuum step of a blank, which is the same stack with a layer of HfO₂, less this stack's.", "check_against_measurements": "This method missed its check: for six elements, differences between mean shifts were 0.32 V off, where 0.25 was allowed and predicting no change gives 0.44. That supports a large change's direction, and not its size. The other quantities are unchecked. No measured shift was compared for V.", "limits": "There is no silicon channel, gate metal or fixed charge, and the layer was put at the interface by hand. The potentials have no explicit long-range electrostatics. PET-MAD's energies favour large dipoles more than r²SCAN's do, so it probably exaggerates differences between layers. The slab's free faces can set its gap. The melt's height is fixed by an assumed volume for each oxide, which the added thickness mostly repeats.", "note": "This is one small glass. Its step scatters from glass to glass by 0.6 to 1.2 V, depending on the layer, so only the mean of many is a prediction. A state's shares are as the DFT code divides it among the atoms, and another division would give other shares.", "zero_of_the_shifts": "The blank only adds HfO₂ to HfO₂, which should shift nothing, yet its vacuum step lies 0.26 ± 0.05 V from that of the stack with no layer, for an unknown cause. So the zero of these shifts is unsure by about that much, and those from the blank were mostly more negative than the measured ones.", "threshold_shift_of_all_cells_V": {"mean": -0.324, "standard_error": 0.056, "cells": 124, "mean_from_the_stack_with_no_layer": -0.07}, "r2SCAN": {"vacuum_step_hafnia_less_silica_eV": -0.151, "slab_gap_eV": 0.761, "highest_filled_state_shares": {"Si": 0.0, "O": 0.95, "Hf": 0.05, "V": 0.0, "Ta": 0.0}, "lowest_empty_state_shares": {"Si": 0.0, "O": 0.27, "Hf": 0.03, "V": 0.7, "Ta": 0.0}, "threshold_shift_V": -1.376, "largest_force_left_eV_per_angstrom": 0.139, "dopants": {"Ta": {"effective_coordination_number": 4.84, "oxygen_bond_angstrom": 1.931, "share_of_its_oxygens_on_Si": 0.12, "share_of_its_oxygens_on_Hf": 0.76}, "V": {"effective_coordination_number": 3.77, "oxygen_bond_angstrom": 1.713, "share_of_its_oxygens_on_Si": 0.27, "share_of_its_oxygens_on_Hf": 0.53}}, "Si_O_Si_bridges": 43, "oxygens_on_one_Si": 10, "O_O_bonds": 0}, "structure_from_the_learned_potentials": {"cell_angstrom": [10.5, 10.5, 30.0], "elements": "Si Si O O Si O Si O Si Si O O O O O O Si O O Si O O Si O O O O O Si O O O O Si O O Si Si O O Si O Si Si O O Si Si O O O O O O Si O O O O O O O Si O O Si O Si Si O O Si O O O Hf Hf O Hf Hf O Hf Hf O O O O O O Hf O O O O O O O O O Hf Hf O O O Hf Hf O O O Hf O O O O Hf O Hf O O Hf Hf O Hf Hf Hf Hf O O O O O Hf O Hf O O O O O Hf O O O Hf V O V O O O O O O O O V O O O O Ta V O O O O O Ta O Ta Ta O", "tags": "1010111100011110001000011011000000011001111000111010100111000110000100011122122211121221221112212221211211121222212111221211212111222211212111221111111111111111111111111111", "positions_angstrom": [[4.554, 5.994, 14.139], [3.743, 7.962, 6.208], [8.872, 8.492, 10.517], [6.683, 7.696, 8.103], [9.984, 4.852, 10.986], [1.14, 7.808, 9.536], [7.244, 8.464, 10.811], [2.719, 5.631, 9.27], [7.82, 4.75, 7.261], [2.595, 2.684, 7.537], [5.491, 1.182, 6.374], [2.449, 0.467, 12.348], [6.428, 3.167, 11.86], [3.205, 8.972, 20.202], [6.475, 9.666, 10.016], [7.615, 5.301, 8.779], [2.109, 6.927, 8.517], [10.08, 1.79, 8.374], [6.526, 7.002, 10.469], [6.416, 6.373, 8.987], [4.412, 10.348, 8.336], [3.906, 3.559, 7.856], [4.159, 0.345, 6.8], [9.306, 0.921, 15.668], [8.578, 9.895, 20.431], [9.396, 4.462, 7.097], [4.019, 2.57, 12.531], [4.496, 0.829, 10.675], [6.806, 7.455, 6.491], [1.114, 6.364, 7.385], [6.284, 1.548, 8.871], [2.072, 2.208, 8.973], [2.573, 7.153, 5.356], [4.028, 4.717, 8.977], [5.128, 5.672, 8.324], [0.182, 3.771, 10.016], [9.975, 7.703, 9.586], [6.64, 1.864, 7.305], [7.368, 5.939, 6.235], [4.941, 5.07, 12.873], [1.04, 1.222, 12.387], [0.483, 5.186, 12.275], [9.039, 0.807, 14.062], [9.496, 8.738, 6.563], [3.752, 9.564, 5.908], [1.523, 3.654, 6.864], [3.991, 0.972, 12.192], [0.559, 2.27, 9.562], [4.484, 4.15, 10.416], [0.493, 5.216, 5.168], [8.684, 4.211, 11.706], [6.892, 3.44, 7.028], [5.345, 5.57, 15.582], [9.544, 8.254, 8.124], [1.056, 6.641, 5.793], [9.77, 6.174, 10.11], [6.994, 8.644, 12.368], [0.441, 1.354, 10.89], [3.296, 7.754, 7.772], [2.926, 1.389, 6.647], [8.011, 1.134, 6.908], [10.424, 0.487, 13.298], [4.936, 3.761, 11.918], [10.473, 7.84, 5.611], [5.292, 7.533, 5.875], [9.605, 1.288, 6.88], [10.063, 10.273, 6.498], [5.45, 0.304, 9.505], [0.107, 3.94, 6.16], [7.954, 8.522, 6.021], [10.096, 2.412, 5.771], [7.751, 3.383, 12.751], [6.091, 1.98, 21.13], [7.873, 10.177, 17.508], [1.917, 4.077, 23.015], [8.636, 0.576, 24.397], [9.055, 1.618, 17.619], [4.635, 7.582, 22.822], [3.39, 0.578, 24.407], [6.051, 2.328, 23.296], [9.758, 5.056, 18.665], [2.349, 2.856, 18.31], [4.463, 5.993, 17.712], [9.887, 4.08, 22.811], [9.339, 2.145, 19.499], [9.886, 0.579, 22.815], [4.686, 2.331, 24.773], [5.193, 10.378, 18.499], [4.636, 0.582, 22.819], [0.803, 5.828, 23.297], [0.644, 6.045, 20.982], [0.418, 7.82, 19.062], [4.369, 2.99, 19.04], [9.885, 7.579, 22.812], [1.916, 7.58, 23.017], [0.365, 2.398, 21.319], [9.934, 2.331, 24.771], [7.494, 9.329, 24.821], [7.493, 5.824, 24.826], [6.946, 9.335, 19.36], [6.051, 9.328, 23.299], [2.925, 4.691, 17.57], [3.371, 7.195, 16.568], [2.243, 2.328, 24.832], [9.674, 7.763, 20.752], [10.27, 0.607, 20.651], [5.649, 7.481, 18.878], [2.244, 9.329, 24.831], [10.312, 10.412, 18.388], [3.388, 7.578, 24.408], [7.165, 0.578, 23.005], [4.636, 4.086, 22.821], [1.916, 0.578, 23.018], [1.932, 1.146, 19.426], [0.803, 2.328, 23.3], [5.954, 9.061, 21.042], [5.989, 9.17, 13.942], [5.852, 5.985, 21.07], [9.935, 9.324, 24.771], [8.64, 7.575, 24.398], [9.82, 4.052, 20.602], [7.492, 2.326, 24.82], [1.499, 5.898, 19.131], [4.536, 7.612, 20.74], [0.802, 9.327, 23.3], [3.147, 10.245, 18.792], [7.166, 4.078, 23.006], [1.342, 7.701, 14.888], [9.782, 8.6, 16.38], [0.901, 4.864, 15.308], [7.162, 7.576, 23.013], [3.388, 4.078, 24.408], [9.934, 5.826, 24.768], [8.639, 4.076, 24.396], [0.532, 9.312, 21.2], [5.878, 2.837, 16.126], [4.685, 5.829, 24.783], [1.335, 3.976, 19.626], [2.242, 5.829, 24.828], [7.204, 5.986, 19.639], [6.901, 1.767, 18.261], [8.186, 7.729, 19.224], [4.687, 9.331, 24.777], [6.048, 5.826, 23.304], [0.65, 4.148, 13.679], [4.88, 7.546, 13.943], [0.368, 8.946, 17.747], [0.396, 2.899, 17.255], [4.895, 0.048, 13.122], [1.977, 9.286, 17.418], [1.385, 2.68, 13.084], [2.992, 5.658, 14.38], [9.695, 3.623, 14.061], [8.182, 1.866, 13.202], [8.704, 5.962, 20.986], [2.015, 6.515, 15.662], [5.706, 0.01, 15.66], [8.073, 9.972, 14.242], [3.408, 6.34, 19.484], [8.524, 5.632, 16.116], [10.025, 4.676, 16.831], [8.269, 9.387, 15.995], [0.829, 6.257, 17.151], [7.122, 8.253, 15.763], [7.646, 3.996, 20.006], [7.273, 4.188, 14.112], [3.456, 1.339, 17.139], [5.341, 1.202, 16.952], [8.429, 3.339, 16.784], [6.955, 4.45, 15.943], [6.153, 2.88, 19.62], [6.291, 4.987, 17.934]]}, "structure_after_r2SCAN": {"cell_angstrom": [10.5, 10.5, 30.0], "elements": "Si Si O O Si O Si O Si Si O O O O O O Si O O Si O O Si O O O O O Si O O O O Si O O Si Si O O Si O Si Si O O Si Si O O O O O O Si O O O O O O O Si O O Si O Si Si O O Si O O O Hf Hf O Hf Hf O Hf Hf O O O O O O Hf O O O O O O O O O Hf Hf O O O Hf Hf O O O Hf O O O O Hf O Hf O O Hf Hf O Hf Hf Hf Hf O O O O O Hf O Hf O O O O O Hf O O O Hf V O V O O O O O O O O V O O O O Ta V O O O O O Ta O Ta Ta O", "tags": "1010111100011110001000011011000000011001111000111010100111000110000100011122122211121221221112212221211211121222212111221211212111222211212111221111111111111111111111111111", "positions_angstrom": [[4.744, 6.048, 14.081], [3.743, 7.962, 6.208], [8.905, 8.502, 10.514], [6.683, 7.696, 8.103], [10.022, 4.872, 10.932], [1.153, 7.819, 9.531], [7.275, 8.485, 10.784], [2.718, 5.628, 9.265], [7.82, 4.75, 7.261], [2.595, 2.684, 7.537], [5.491, 1.182, 6.374], [2.52, 0.501, 12.328], [6.494, 3.155, 11.792], [3.339, 9.119, 20.143], [6.512, 9.655, 9.944], [7.615, 5.301, 8.779], [2.109, 6.927, 8.517], [10.08, 1.79, 8.374], [6.555, 7.016, 10.466], [6.416, 6.373, 8.987], [4.412, 10.348, 8.336], [3.906, 3.559, 7.856], [4.159, 0.345, 6.8], [9.376, 1.041, 15.633], [8.523, 10.733, 20.199], [9.396, 4.462, 7.097], [4.116, 2.598, 12.544], [4.568, 0.812, 10.703], [6.806, 7.455, 6.491], [1.114, 6.364, 7.385], [6.284, 1.548, 8.871], [2.072, 2.208, 8.973], [2.573, 7.153, 5.356], [4.028, 4.717, 8.977], [5.128, 5.672, 8.324], [0.198, 3.788, 9.96], [9.992, 7.713, 9.577], [6.64, 1.864, 7.305], [7.368, 5.939, 6.235], [5.11, 5.103, 12.82], [1.13, 1.287, 12.375], [0.529, 5.236, 12.194], [9.147, 0.88, 14.035], [9.496, 8.738, 6.563], [3.752, 9.564, 5.908], [1.523, 3.654, 6.864], [4.063, 0.999, 12.212], [0.564, 2.275, 9.556], [4.498, 4.154, 10.411], [0.493, 5.216, 5.168], [8.742, 4.228, 11.668], [6.892, 3.44, 7.028], [5.548, 5.648, 15.519], [9.544, 8.254, 8.124], [1.056, 6.641, 5.793], [9.772, 6.179, 10.055], [7.042, 8.751, 12.327], [0.468, 1.384, 10.898], [3.296, 7.754, 7.772], [2.926, 1.389, 6.647], [8.011, 1.134, 6.908], [10.554, 0.556, 13.326], [5.014, 3.778, 11.895], [10.473, 7.84, 5.611], [5.292, 7.533, 5.875], [9.605, 1.288, 6.88], [10.063, 10.273, 6.498], [5.469, 0.293, 9.495], [0.107, 3.94, 6.16], [7.954, 8.522, 6.021], [10.096, 2.412, 5.771], [7.808, 3.39, 12.686], [6.212, 2.35, 21.035], [8.035, 10.215, 17.441], [2.075, 4.281, 22.953], [8.794, 0.78, 24.335], [9.128, 1.694, 17.598], [4.793, 7.785, 22.759], [3.548, 0.782, 24.344], [6.208, 2.531, 23.234], [10.019, 5.284, 18.552], [2.5, 2.984, 18.164], [4.692, 6.21, 17.663], [10.045, 4.284, 22.748], [9.701, 2.458, 19.288], [10.044, 0.782, 22.752], [4.844, 2.535, 24.711], [5.303, 10.528, 18.465], [4.793, 0.785, 22.756], [0.961, 6.032, 23.234], [0.875, 6.171, 20.886], [0.667, 7.942, 18.954], [4.589, 2.968, 18.749], [10.042, 7.783, 22.749], [2.074, 7.784, 22.954], [0.536, 2.603, 21.255], [10.092, 2.534, 24.708], [7.652, 9.533, 24.758], [7.651, 6.028, 24.763], [7.126, 9.691, 19.376], [6.208, 9.532, 23.236], [3.131, 4.882, 17.568], [3.594, 7.347, 16.451], [2.401, 2.532, 24.77], [10.015, 7.751, 20.717], [10.405, 0.853, 20.572], [5.863, 7.614, 18.796], [2.402, 9.532, 24.769], [10.474, 10.511, 18.318], [3.546, 7.782, 24.346], [7.323, 0.782, 22.943], [4.794, 4.289, 22.759], [2.073, 0.782, 22.956], [2.071, 1.319, 19.334], [0.961, 2.531, 23.238], [6.096, 9.274, 20.997], [6.107, 9.253, 13.945], [6.052, 6.166, 20.996], [10.093, 9.528, 24.709], [8.797, 7.778, 24.335], [10.041, 4.229, 20.496], [7.65, 2.529, 24.757], [1.75, 6.003, 18.966], [4.728, 7.801, 20.678], [0.96, 9.531, 23.237], [3.274, 10.399, 18.747], [7.324, 4.282, 22.944], [1.589, 7.868, 14.746], [9.952, 8.698, 16.3], [1.027, 5.071, 15.154], [7.32, 7.78, 22.951], [3.546, 4.282, 24.345], [10.092, 6.029, 24.706], [8.796, 4.279, 24.333], [0.542, 9.514, 21.091], [6.055, 2.933, 16.107], [4.843, 6.032, 24.72], [1.554, 4.114, 19.52], [2.4, 6.032, 24.765], [7.416, 6.209, 19.6], [7.09, 1.83, 18.248], [8.39, 8.072, 19.458], [4.845, 9.534, 24.715], [6.206, 6.029, 23.242], [0.755, 4.232, 13.611], [5.06, 7.599, 13.881], [0.551, 9.07, 17.658], [0.666, 3.124, 17.066], [4.948, 0.103, 13.182], [2.147, 9.442, 17.32], [1.497, 2.766, 13.001], [3.186, 5.725, 14.321], [9.841, 3.665, 14.064], [8.294, 1.899, 13.128], [8.901, 6.064, 20.939], [2.23, 6.676, 15.547], [5.876, 0.117, 15.671], [8.207, 10.022, 14.192], [3.615, 6.535, 19.42], [8.667, 5.739, 16.02], [10.222, 4.82, 16.724], [8.41, 9.444, 15.943], [1.049, 6.409, 17.012], [7.267, 8.301, 15.721], [7.899, 4.178, 19.847], [7.396, 4.197, 14.054], [3.534, 1.415, 16.984], [5.42, 1.333, 16.933], [8.623, 3.462, 16.759], [7.138, 4.522, 15.885], [6.35, 3.12, 19.465], [6.433, 5.078, 17.942]]}, "run_times": ["melt and quench of 2 cells with the learned potential PET-MAD, 64 runs (172 atoms): 1,992 to 7,139 s each on 4 vCPUs (AMD EPYC, Intel Xeon).", "r²SCAN relaxation, 128 runs (172 atoms): 123 to 1,000 s each on 16 vCPUs (AMD EPYC, Intel Xeon).", "HSE06 single point, 4 runs (172 atoms): 624 to 1,039 s each on 16 vCPUs (AMD EPYC, Intel Xeon)."]}